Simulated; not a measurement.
{"formula": "MgZrAs2", "space_group": "R-3m", "property": "optical response and colour of a metal", "method": {"name": "r²SCAN", "program": "dft", "known_error": "In our tests on 21 metals, its reflectance near 633 nm missed the measured one by 4 percentage points in the median, but by 19 to 28 in copper, TiN and AuAl₂, and in an earlier test by 38 in VN."}, "notes": ["The spectrum is that of independent particles, without local fields or spin–orbit coupling. The free electrons' damping isn't calculated, but taken as 0.1 eV. The transitions between bands are smeared by 0.1 eV, and their lifetimes, which would smooth peaks and dips, are left out.", "A reflectance is a flat surface's at normal incidence, and the colour is that of its mirror reflection in daylight. They and ε are means over polarisations. The film is free-standing and has that mean ε, and the sunlight is AM1.5G. The sphere is far smaller than the wavelength, and a value for a range is a mean over photon energy. The dip is the lowest clear local minimum from 390 to 750 nm, and its place is only rough.", "The lowest plasmon is taken as the first energy at which ε₁ rises through zero with an ε₂ under 2, or under 5 if that zero is sharp. The strongest peak of energy loss can lie far higher."], "structure": {"cell": {"a": 3.875, "c": 19.231}, "sites": [["Mg", "3a", 0, 0, 0], ["Zr", "3b", 0, 0, 0.5], ["As", "6c", 0, 0, 0.249]], "relaxed_in": "r²SCAN", "starting_structure": "a calculated one from the Alexandria database"}, "values": {"unscreened_plasma_energy_of_free_electrons_eV": 2.64, "least_unscreened_plasma_energy_over_polarisations_eV": 2.38, "polarisation_of_plasmon_and_onset": "across c", "lowest_plasmon_eV": 0.6, "interband_onset_eV": null, "width_of_clear_window_above_plasmon_eV": 0.19, "reflectance_percent": {"450 nm": 30, "550 nm": 33, "633 nm": 48, "650 nm": 51}, "permittivity_at_633_nm": {"ε1": -1.4, "ε2": 11}, "dip_in_reflectance": {"wavelength_nm": 500, "reflectance_percent": 29}, "interband_ε2": {"0.5 eV": 1.4, "0.75 eV": 0.76, "1 eV": 5.1, "1.25 eV": 16, "1.5 eV": 32, "2 eV": 10, "3 eV": 7.4, "5 eV": 9.3}, "plasmonic_quality_−ε1/ε2_at_633_nm": 0.13, "colour_CIELAB": {"L*": 66, "a*": 12, "b*": 7, "C*": 14}, "sunlight_absorbed_by_an_opaque_piece_percent": 56, "daylight_through_a_10_nm_film_percent": 48, "width_of_hyperbolic_range_eV": 0.0, "absorption_of_a_small_sphere_in_water_um2_per_um3": {"400 to 700 nm": 14, "700 to 1350 nm": 3.2}, "mean_interband_ε2_from_800_to_2500_nm": 11}, "ground_state": {"method": "r²SCAN", "program": "dft", "energy_above_hull_meV_per_atom": 35, "magnetic_order": "none"}, "notes_on_the_results": {"notes": ["The free electrons' plasma energy is 2.64 eV (2.8 across c and 2.4 along c). The plasmon is given for light polarised across c, where the crystal conducts best. With the transitions between bands, the lowest plasmon lies at 0.60 eV, where that polarisation's ε₁ rises through zero and ε₂, with the free electrons' part, is 4.2. With such a loss a zero counts only if its width is under a fifth of its energy, and this one's width is 0.09 eV, which depends on the assumed damping. By axis, the lowest plasmons are: 0.60 eV across c and none under 8 eV (a zero at 0.59 eV is too damped) along c.", "Up to 8 eV, the mean ε₂ of the transitions between bands has local peaks of 32 at 1.5 eV and 17 at 4.6 eV. For light polarised across c, the ε₂ of the transitions between bands is already over 1 at 0.3 eV, the lowest energy that is looked at, so no onset is given. But it falls under 1 higher up. Counting only energies below 5 eV, it stays there longest from 0.55 eV, and that stretch ends at 0.79 eV. It stays under 1 from the plasmon up to 0.79 eV, which is a clear window of 0.19 eV.", "At 633 nm, by axis, ε is −5.1 + 12i across c and 6.1 + 8.2i along c. Depending on the polarisation, it reflects 56% across c and 32% along c, a contrast of 23 points by the unrounded values.", "Between 0.5 and 5 eV, a small sphere of it in water absorbs with its most prominent peak at 0.56 eV, where its cross-section for each volume is 12 μm² per μm³ and ε is −2.2 + 4.2i for the polarisation that absorbs most. By 5 eV that cross-section has risen further, to 57. The sphere's plasmon needs ε₁ near −3.5 and a small ε₂.", "From 1.64 eV to 2.20 eV, ε₁ is negative for one polarisation and positive for another. But to count as hyperbolic it has to be larger in size than ε₂ in both, and no such range is 0.05 eV wide. Within that stretch it comes nearest at 1.88 eV, where ε is −7.6 + 16i across c and 5.4 + 9.1i along c."]}, "run_times": {"this_property": ["r²SCAN single point with independent-particle optics (4 atoms, 864 k-points, 57 bands, k·p interpolation between the k-points): 24 s on 4 vCPUs (AMD EPYC)."]}}